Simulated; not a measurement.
{"formula": "NaAgSe", "space_group": "P4/nmm", "property": "band gap under pressure", "method": {"name": "r²SCAN, from cells of slightly less and more volume with the shape and atoms relaxed, at 0 K", "program": "dft", "known_error": "In our tests of r²SCAN on nine mostly stiff crystals without moments, the gap's dE/d ln V was on average 1.0 eV from the measured one and its dE/dP 7 meV per GPa, though a soft crystal's error per GPa can be many times that."}, "notes": ["The remaining notes are on the crystal's structure and ground state.", "r²SCAN puts Cu's and Ag's filled d levels too high, so such a compound's gap is typically 0.6 to 1.1 eV too narrow, and can close."], "structure": {"origin_choice": 2, "cell": {"a": 4.223, "c": 7.296}, "sites": [["Na", "2c", 0.25, 0.25, 0.3425], ["Ag", "2a", 0.75, 0.25, 0], ["Se", "2c", 0.25, 0.25, 0.7486]], "relaxed_in": "r²SCAN", "starting_structure": "a calculated one, made by putting other elements into a structure from the Materials Project or the Crystallography Open Database and relaxing it with the learned potential PET-OMat"}, "values": {"gap_slope_with_pressure_meV_per_GPa": 28.5, "gap_slope_with_log_volume_eV": -1.14, "least_direct_gap_slope_with_log_volume_eV": -1.14, "hydrostatic_bulk_modulus_GPa": 40.1}, "ground_state": {"method": "r²SCAN", "program": "dft", "energy_above_hull_meV_per_atom": 0, "band_gap_eV": 0.55, "magnetic_order": "none"}, "notes_on_the_results": {"notes": ["With 2% less and more volume (steps of 0.02 in ln V), and the shape and atoms relaxed, the pressure changes by +0.84 and −0.76 GPa, which is a bulk modulus of 40.1 GPa. Each 1% of volume changes a by 0.35% and c by 0.29%.", "The r²SCAN gap changes by +23 meV when squeezed and by −23 meV when stretched, so dE/d ln V is −1.14 eV and dE/dP is 28.5 meV per GPa.", "The gap stays direct, so the least direct gap has nearly the same slope."]}, "run_times": {"this_property": ["r²SCAN relaxation in a fixed cell, 5 runs (6 atoms, 294 k-points): from 8 s (1 step) to 16 s (4 steps) on 4 vCPUs (Intel Xeon), summing to 57 s.", "r²SCAN single point with band energies, 3 runs (6 atoms): from 7 s (150 k-points, bands at 24 k-points) to 9 s (192 k-points, bands at 42 k-points) on 4 vCPUs (Intel Xeon), summing to 25 s.", "Together these used 5.5 vCPU-minutes."]}}